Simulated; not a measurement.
{"formula": "C5H7N11O6", "space_group": "P-1", "property": "band gap", "method": {"name": "HSE06, without phonons or spin–orbit coupling, but for the values that name the coupling", "program": "dft", "known_error": ""}, "notes": ["Coordinates of k are in the reciprocal axes of the conventional cell."], "values": {"band_gap_eV": 2.94, "gap_type": "indirect, but nearly direct", "valence_top_at": "zone-boundary point k = (0.5, 0.5, 0)", "conduction_bottom_at": "zone-boundary point k = (0, 0.5, 0)", "least_direct_gap_eV": 2.97, "least_direct_gap_at": "zone-boundary point k = (0, 0.5, 0)", "band_gap_with_spin_orbit_eV": 2.94}, "structure": {"cell": {"a": 6.704, "b": 7.138, "c": 11.8, "alpha": 92.89, "beta": 102.14, "gamma": 88.89}, "sites": [["C", "2i", 0.1595, 0.1488, 0.1087], ["C", "2i", 0.2356, 0.9705, 0.476], ["C", "2i", 0.2635, 0.8899, 0.3686], ["C", "2i", 0.2685, 0.9853, 0.2636], ["C", "2i", 0.2739, 0.6998, 0.3873], ["H", "2i", 0.108, 0.3075, 0.9691], ["H", "2i", 0.1093, 0.7468, 0.977], ["H", "2i", 0.1297, 0.8744, 0.7221], ["H", "2i", 0.1539, 0.0744, 0.8006], ["H", "2i", 0.2533, 0.5622, 0.5401], ["H", "2i", 0.2939, 0.581, 0.3306], ["H", "2i", 0.4578, 0.1645, 0.0784], ["O", "2i", 0.0699, 0.4925, 0.778], ["O", "2i", 0.1972, 0.2118, 0.6048], ["O", "2i", 0.2483, 0.277, 0.4356], ["O", "2i", 0.3325, 0.561, 0.1374], ["O", "2i", 0.353, 0.5586, 0.7282], ["O", "2i", 0.3904, 0.7432, 0.0075], ["N", "2i", 0.0416, 0.2337, 0.0222], ["N", "2i", 0.0963, 0.0655, 0.1957], ["N", "2i", 0.1083, 0.9388, 0.7979], ["N", "2i", 0.2254, 0.1655, 0.5083], ["N", "2i", 0.2275, 0.8444, 0.5535], ["N", "2i", 0.2513, 0.6826, 0.4974], ["N", "2i", 0.2562, 0.4803, 0.7887], ["N", "2i", 0.3602, 0.1184, 0.1272], ["N", "2i", 0.3412, 0.3631, 0.8774], ["N", "2i", 0.4296, 0.0161, 0.2227], ["N", "2i", 0.4529, 0.6422, 0.0929]], "relaxed_in": "r²SCAN+rVV10", "starting_structure": "a measured one from the Crystallography Open Database"}, "ground_state": {"method": "r²SCAN+rVV10", "program": "dft", "energy_above_hull_meV_per_atom": 560, "band_gap_eV": 1.94, "magnetic_order": "none"}, "notes_on_the_results": {"notes": ["Spin–orbit coupling doesn't change the gap in r²SCAN on this structure, and so is taken not to change HSE06's."]}, "run_times": {"this_property": ["HSE06 single point with band energies (58 atoms, 24 k-points, bands at 4 k-points): 52 s on 32 vCPUs (Intel Xeon).", "r²SCAN single point, 2 runs (58 atoms): 24 s (24 k-points) and 30 s (80 k-points) on 16 vCPUs (Intel Xeon).", "r²SCAN single point with band energies, 2 runs (58 atoms, 24 k-points): 46 s (bands at 95 k-points) and 50 s (bands at 45 k-points) on 16 vCPUs.", "r²SCAN+SOC single point with band energies (58 atoms, 24 k-points, with a search for the band edges over many further k-points): 73 s on 16 vCPUs (Intel Xeon).", "Together these used 87 vCPU-minutes.", "Of these, the runs added for a study of the band edges with spin–orbit coupling (methods run: r²SCAN, r²SCAN+SOC) used 59 vCPU-minutes.", "A calculation may also rest on runs that weren't added for it."]}}